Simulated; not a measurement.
{"formula": "Gd3N2S", "space_group": "P-3m1", "property": "electric field gradients and quadrupole couplings", "method": {"name": "r²SCAN", "program": "dft", "known_error": "In our tests on 74 crystals, none a known magnet or with a U, 83 quadrupole couplings lay typically 10% from the measured ones, but small ones can be far off, and in four salts with nearly degenerate d orbitals Fe's Mössbauer splittings were mostly 1.6 to 3 times too large."}, "notes": ["The gradients are for atoms at rest. Vzz is the tensor's principal value of largest size. A coupling is the size of eQVzz/h, for the isotope's tabulated quadrupole moment Q (Stone, IAEA, INDC(NDS)-0833, 2021). A site's number counts its element's sites in the structure's order.", "Spin–orbit coupling is left out, which can move the gradients at and beside Gd. In our tests it moved some heavy elements' by next to nothing, and Bi's in Bi₂Se₃ by over half.", "The gradient at Gd1 and Gd2 is less sure than the known error says: in our tests on three metals, Gd's was 0.4 to 1.6 times the measured one.", "The remaining notes are on the crystal's structure and ground state.", "r²SCAN can choose the wrong magnetic order in a metal."], "caution": "Some of these results are doubtful; see the notes after them.", "structure": {"cell": {"a": 3.614, "c": 9.218}, "sites": [["Gd", "1a", 0, 0, 0], ["Gd", "2d", "1/3", "2/3", 0.2965], ["N", "2d", "1/3", "2/3", 0.8402], ["S", "1b", 0, 0, 0.5]], "relaxed_in": "r²SCAN", "starting_structure": "a calculated one from the Open Quantum Materials Database"}, "values": {"sites": {"Gd1": {"Vzz_1e21_V_per_m2": 1.28, "asymmetry": 0.0, "isotope": "155Gd", "quadrupole_coupling_size_MHz": 39.4, "highest_NQR_line_MHz": 19.7}, "Gd2": {"Vzz_1e21_V_per_m2": 1.88, "asymmetry": 0.0, "isotope": "155Gd", "quadrupole_coupling_size_MHz": 57.7, "highest_NQR_line_MHz": 28.9}, "N": {"Vzz_1e21_V_per_m2": 0.3, "asymmetry": 0.0, "Vzz_axis": "along c", "isotope": "14N", "quadrupole_coupling_size_MHz": 0.147, "highest_NQR_line_MHz": 0.11}, "S": {"Vzz_1e21_V_per_m2": 1.77, "asymmetry": 0.0, "isotope": "33S", "quadrupole_coupling_size_MHz": 2.97, "highest_NQR_line_MHz": 1.49}}}, "ground_state": {"method": "r²SCAN", "program": "dft", "energy_above_hull_meV_per_atom": 0, "magnetic_order": "ferrimagnetic", "kind_of_order_is_decided_in_this_method": false}, "notes_on_the_results": {"notes": ["By Löwdin's projections, N's p orbital along the axis of Vzz holds 1.39 electrons, and the two across it 1.40 each on average. These counts move charge from anions to cations, so they compare only between sites with like neighbours, and to about 0.03 electron. In our tests an imbalance of under 0.2 electron followed the gradient poorly.", "At Gd1, Gd2 and S, a coarser mesh of k-points may change the gradient by up to a quarter, or by 0.04 × 10²¹ V/m² where it is small.", "The gradients are those of the magnetic state, whose order, uneven filling of the orbitals or slight distortion can give a site a gradient or an asymmetry that the structure's symmetry forbids. Where it makes a site's atoms differ, the largest is given. Vzz runs from +1.39 to +1.88 at Gd2. An NQR line leaves out the hyperfine field of that order, which would split it.", "The remaining notes are on the crystal's structure and ground state.", "The magnetic order is undecided, since the lowest states are too close to rank with confidence."]}, "run_times": {"this_property": ["r²SCAN single point with electric field gradients, 2 runs (6 atoms, spin-polarised): 64 s (1,944 k-points) and 2.2 min (3,888 k-points) on 16 vCPUs (Intel Xeon).", "r²SCAN single point (6 atoms, 900 k-points, spin-polarised): 2.9 min on 4 vCPUs (Intel Xeon).", "Together these used 65 vCPU-minutes."]}}